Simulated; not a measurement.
{"formula": "Co2NiRh3", "space_group": "Cmmm", "property": "orbital make-up of the electronic states", "method": {"name": "r²SCAN, with Löwdin's projections of the states", "program": "our DFT code", "known_error": "In our tests on 61 crystals, our DFT code and VASP agreed within 0.05 eV on a centre and 1 point on a share nine times in ten, but another choice of orbitals often changes a share by 10 to 60% of itself, and typically moves a centre by 0.1 eV, or by 0.3 for an early metal's d and 0.7 for a metal's p."}, "notes": ["Our DFT code projects the states on free atoms' orbitals, made orthogonal by Löwdin's method, and our own script averages over energy, so counts and shares are approximate.", "A shell's centre is the mean energy of the middle 80% of its filled states, over all its element's atoms, and its marks are the means around their 10% and 90% points. Its count includes its share of the bonds, so a formally empty shell has one too.", "Energies are from the Fermi level, and states are counted down to −12 eV. A shell may have gaps between its marks, so its centre is a mean and needn't be a level. Weight in a distant band can pull a mark far out, and the centre too.", "Densities of states are of both spins, and are converged to about 5%, except beside narrow peaks and in dips. Those at the Fermi level are averaged over about 0.1 eV, so beside a steep edge they take in its tail.", "The rest of the states lies in shells that aren't named, such as most elements' outer s, or in no orbital, as between the atoms. Most metals' empty p shells aren't projected on, so their neighbours' counts and shares take in part of that weight.", "The remaining notes are on the crystal's structure and ground state.", "r²SCAN puts the magnetic metals Cr, Fe and Co too low in energy beside many of their compounds, so one that has been made can seem unstable, most of all where that element is among its competing phases.", "r²SCAN can give a metal moments that are too large, or that the real one lacks, and can choose the wrong order."], "caution": "The crystal's structure or ground state is in some doubt; see the notes after the results.", "values": {"filled_shells": {"Co 3d": {"electrons_per_atom": 7.6, "centre_eV": -2.98, "lower_mark_eV": -5.1, "upper_mark_eV": -0.7}, "Ni 3d": {"electrons_per_atom": 8.7, "centre_eV": -2.11, "lower_mark_eV": -4.2, "upper_mark_eV": -0.6}, "Rh 4d": {"electrons_per_atom": 8.3, "centre_eV": -2.95, "lower_mark_eV": -5.3, "upper_mark_eV": -0.7}}, "states_at_the_fermi_level_per_eV_per_atom": 0.94, "mean_states_per_eV_per_atom_in_ranges_from_the_fermi_level": {"−1.5 to 0 eV": 1.47, "−0.3 to 0 eV": 1.02, "0 to 0.3 eV": 0.88, "0 to 1.5 eV": 1.02}, "shares_at_the_fermi_level_percent": {"Rh 4d": 41, "Co 3d": 30, "Ni 3d": 19, "the rest": 10}, "states_at_the_fermi_level_per_eV_per_atom_of_its_element": {"Co 3d": 0.84, "Ni 3d": 1.04, "Rh 4d": 0.77}}, "structure": {"cell": {"a": 3.774, "b": 11.286, "c": 7.103}, "sites": [["Co", "2a", 0, 0, 0], ["Co", "2d", 0, 0, 0.5], ["Co", "4i", 0, 0.334, 0], ["Ni", "4j", 0, 0.3324, 0.5], ["Rh", "4l", 0, 0.5, 0.2509], ["Rh", "8n", 0, 0.1667, 0.2504]], "relaxed_in": "r²SCAN", "starting_structure": "a calculated one from the Alexandria database"}, "ground_state": {"method": "r²SCAN", "program": "our DFT code", "energy_above_hull_meV_per_atom": 42, "magnetic_order": "ferromagnetic"}, "notes_on_the_results": {"notes": ["Within 1.5 eV of the Fermi level the density of states, per eV and atom and averaged over about 0.1 eV, is highest (1.71) at −1.25 eV. Within 1.5 eV of the Fermi level it is lowest (0.59) at the upper end of that range.", "The remaining notes are on the crystal's structure and ground state.", "The ground state leaves out spin–orbit coupling, which is strong on Rh, and can change or remove the moments, and with them the order and any gap."]}, "run_times": {"this_property": ["Our DFT code, r²SCAN single point with density of states (12 atoms, 500 k-points, 3,240-point k-mesh for the density of states, spin-polarised): 3.2 min on 16 vCPUs (Intel Xeon)."]}}